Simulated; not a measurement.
{"formula": "Ba3In2Ga4", "space_group": "P3m1", "property": "electric field gradients and quadrupole couplings", "method": {"name": "r²SCAN", "program": "dft", "known_error": "These runs use the DFT code's usual PAW data, as the ground state did."}, "notes": ["The gradients are for atoms at rest. Vzz is the tensor's principal value of largest size. A coupling is the size of eQVzz/h, for the isotope's tabulated quadrupole moment Q (Stone, IAEA, INDC(NDS)-0833, 2021). A site's number counts its element's sites in the structure's order.", "Spin–orbit coupling is left out, which can move the gradients at and beside In. In our tests it moved some heavy elements' by next to nothing, and Bi's in Bi₂Se₃ by over half.", "The gradients are those of the magnetic state, whose order, uneven filling of the orbitals or slight distortion can give a site a gradient or an asymmetry that the structure's symmetry forbids. Where it makes a site's atoms differ, the largest is given. An NQR line leaves out the hyperfine field of that order, which would split it."], "caution": "The crystal's structure or ground state is in some doubt; see the notes after the results.", "structure": {"cell": {"a": 4.608, "c": 30.819}, "sites": [["Ba", "1a", 0, 0, 0], ["Ba", "1a", 0, 0, 0.1597], ["Ba", "1a", 0, 0, 0.3302], ["Ba", "1a", 0, 0, 0.49], ["Ba", "1a", 0, 0, 0.6602], ["Ba", "1a", 0, 0, 0.8196], ["In", "1b", "1/3", "2/3", 0.245], ["In", "1b", "1/3", "2/3", 0.5751], ["In", "1b", "1/3", "2/3", 0.9019], ["In", "1c", "2/3", "1/3", 0.9177], ["Ga", "1b", "1/3", "2/3", 0.0798], ["Ga", "1b", "1/3", "2/3", 0.4101], ["Ga", "1b", "1/3", "2/3", 0.7409], ["Ga", "1c", "2/3", "1/3", 0.0785], ["Ga", "1c", "2/3", "1/3", 0.245], ["Ga", "1c", "2/3", "1/3", 0.41], ["Ga", "1c", "2/3", "1/3", 0.5752], ["Ga", "1c", "2/3", "1/3", 0.7399]], "relaxed_in": "r²SCAN", "starting_structure": "a calculated one from the Alexandria database"}, "values": {"sites": {"Ba1": {"Vzz_1e21_V_per_m2": -2.36, "asymmetry": 0.0, "isotope": "137Ba", "quadrupole_coupling_size_MHz": 13.5, "highest_NQR_line_MHz": 6.74}, "Ba2": {"Vzz_1e21_V_per_m2": -3.63, "asymmetry": 0.0, "isotope": "137Ba", "quadrupole_coupling_size_MHz": 20.7, "highest_NQR_line_MHz": 10.4}, "Ba3": {"Vzz_1e21_V_per_m2": -2.5, "asymmetry": 0.0, "isotope": "137Ba", "quadrupole_coupling_size_MHz": 14.3, "highest_NQR_line_MHz": 7.13}, "Ba4": {"Vzz_1e21_V_per_m2": -2.44, "asymmetry": 0.0, "isotope": "137Ba", "quadrupole_coupling_size_MHz": 13.9, "highest_NQR_line_MHz": 6.96}, "Ba5": {"Vzz_1e21_V_per_m2": -2.51, "asymmetry": 0.0, "isotope": "137Ba", "quadrupole_coupling_size_MHz": 14.3, "highest_NQR_line_MHz": 7.16}, "Ba6": {"Vzz_1e21_V_per_m2": -2.37, "asymmetry": 0.0, "isotope": "137Ba", "quadrupole_coupling_size_MHz": 13.5, "highest_NQR_line_MHz": 6.77}, "In1": {"Vzz_1e21_V_per_m2": 7.47, "asymmetry": 0.0, "isotope": "115In", "quadrupole_coupling_size_MHz": 139, "highest_NQR_line_MHz": 23.2}, "In2": {"Vzz_1e21_V_per_m2": 7.36, "asymmetry": 0.0, "isotope": "115In", "quadrupole_coupling_size_MHz": 137, "highest_NQR_line_MHz": 22.9}, "In3": {"Vzz_1e21_V_per_m2": 8.19, "asymmetry": 0.0, "isotope": "115In", "quadrupole_coupling_size_MHz": 153, "highest_NQR_line_MHz": 25.5}, "In4": {"Vzz_1e21_V_per_m2": 8.21, "asymmetry": 0.0, "isotope": "115In", "quadrupole_coupling_size_MHz": 153, "highest_NQR_line_MHz": 25.5}, "Ga1": {"Vzz_1e21_V_per_m2": 3.09, "asymmetry": 0.0, "Vzz_axis": "along c", "isotope": "69Ga", "quadrupole_coupling_size_MHz": 12.8, "highest_NQR_line_MHz": 6.38}, "Ga2": {"Vzz_1e21_V_per_m2": 3.07, "asymmetry": 0.0, "Vzz_axis": "along c", "isotope": "69Ga", "quadrupole_coupling_size_MHz": 12.7, "highest_NQR_line_MHz": 6.35}, "Ga3": {"Vzz_1e21_V_per_m2": 2.88, "asymmetry": 0.0, "Vzz_axis": "along c", "isotope": "69Ga", "quadrupole_coupling_size_MHz": 11.9, "highest_NQR_line_MHz": 5.95}, "Ga4": {"Vzz_1e21_V_per_m2": 2.92, "asymmetry": 0.0, "Vzz_axis": "along c", "isotope": "69Ga", "quadrupole_coupling_size_MHz": 12.1, "highest_NQR_line_MHz": 6.04}, "Ga5": {"Vzz_1e21_V_per_m2": 4.4, "asymmetry": 0.0, "Vzz_axis": "along c", "isotope": "69Ga", "quadrupole_coupling_size_MHz": 18.2, "highest_NQR_line_MHz": 9.09}, "Ga6": {"Vzz_1e21_V_per_m2": 3.1, "asymmetry": 0.0, "Vzz_axis": "along c", "isotope": "69Ga", "quadrupole_coupling_size_MHz": 12.8, "highest_NQR_line_MHz": 6.41}, "Ga7": {"Vzz_1e21_V_per_m2": 4.4, "asymmetry": 0.0, "Vzz_axis": "along c", "isotope": "69Ga", "quadrupole_coupling_size_MHz": 18.2, "highest_NQR_line_MHz": 9.11}, "Ga8": {"Vzz_1e21_V_per_m2": 3.05, "asymmetry": 0.0, "Vzz_axis": "along c", "isotope": "69Ga", "quadrupole_coupling_size_MHz": 12.6, "highest_NQR_line_MHz": 6.3}}}, "ground_state": {"method": "r²SCAN", "program": "dft", "energy_above_hull_meV_per_atom": 52, "magnetic_order": "ferrimagnetic"}, "notes_on_the_results": {"notes": ["By Löwdin's projections in the DFT code, Ga5's p orbital along the axis of Vzz holds 0.76 electrons, and the two across it 0.77 each on average; Ga6's p orbital along the axis of Vzz holds 0.75 electrons, and the two across it 0.73 each on average; Ga7's p orbital along the axis of Vzz holds 0.76 electrons, and the two across it 0.77 each on average. These counts move charge from anions to cations, so they compare only between sites with like neighbours, and to about 0.03 electron. In our tests an imbalance of under 0.2 electron followed the gradient poorly.", "At Ba1, Ba2, Ba3, Ba4, Ba5, Ba6, In1, In2, In3 and In4, a coarser mesh of k-points may change the gradient by up to a quarter, or by 0.04 × 10²¹ V/m² where it is small.", "The remaining notes are on the crystal's structure and ground state.", "DFT often gives a metal weak moments that the real one lacks, so this one's may not be real."]}, "run_times": {"this_property": ["r²SCAN single point with electric field gradients (18 atoms, 441 k-points, spin-polarised): 85 s on 16 vCPUs (Intel Xeon).", "r²SCAN single point with electric field gradients on a coarser k-mesh as a check (18 atoms, 225 k-points, spin-polarised): 88 s on 16 vCPUs (Intel Xeon).", "r²SCAN single point, 2 runs (18 atoms, 225 k-points, spin-polarised): 3.2 to 11 min each on 16 vCPUs (Intel Xeon).", "Together these used 4.6 vCPU-hours."]}}